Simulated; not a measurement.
{"material": "amorphous Ga₂O₃", "defect": "interstitial F", "method": "These results are calculated by density functional theory, in the hybrid HSE06 unless a key names another functional. The film is modelled by 6 periodic cells, with no surface, which were chosen from 8 for a low energy and a wide gap. First the learned potential PET-MAD-S 1.6 quenched them from the melt at about 50 K/ps, with springs to keep hot anions from pairing. r²SCAN then aged each by keeping whichever of over 100 local disturbances lowered it, and r²SCAN+rVV10 relaxed it to zero stress. Plain r²SCAN then relaxed its atoms once more. Each site is a random hollow of a cell. The film only relaxes about the defect, and isn't melted or annealed with it, so an impurity that was there during growth may be bonded otherwise. The search can move the defect by a bond or more, and to another place at each charge. Our plane-wave PAW DFT code relaxed each charge at fixed volume and spin, first in r²SCAN (500 eV) from distorted starts and from the neighbouring charges' structures, and then in HSE06 (450 eV) from the best of those, at the k-point (¼, ¼, ¼), with Γ too for the band edges. Spin–orbit coupling and zero-point motion are left out. Charged cells have Kumagai and Oba's correction, and vertical levels that of Gake et al., both in our own code, with the film's dielectric constants from perturbation theory in r²SCAN, at Γ in one to three of its cells.", "known_error": "In our tests, mostly on vacancies, H and main-group guests in oxides and nitrides, a site's thermodynamic level in HSE06 moved by 0.05 eV in VASP at the same structures (root mean square), by 0.2 in a cell four times as large, and by 0.2 with 60% more starts, which moved a mean of six sites by 0.1. Most hardly moved, and a few by 1 eV or more. Those starts moved HSE06's vertical levels by 0.4 eV, and formation energies in both HSE06 and r²SCAN by 0.2, apart from two sites in Si₃N₄. Where we compared them, HSE06's gaps of such cells lay from about 1.5 eV under measured ones (SiO₂ and AlN) to about 1 over (Nb₂O₅), so whether a level near an edge is in a real film's gap isn't settled.", "check_against_measurements": "In HSE06, eleven vertical levels in amorphous oxides were 0.9 eV from measured absorption, photoemission and detrapping energies (root mean square), which misses our bar of 0.6, though an absorption also has the attraction that these leave out. The error in a change was 1.2 eV, against 2.1 for predicting none. HSE06's thermodynamic levels in two silicate glasses failed against redox potentials in melts: under 80% of pairs were in order, and changes were worse than predicting none. A melt compensates each charge and these cells don't, and the errors follow the defect's charge, by about 1 eV for each unit.", "definitions": "A level is the Fermi level at which two relaxed charges are equal in energy, whatever barrier lies between them. A vertical level keeps the atoms of its first charge, and has no attraction between electron and hole. Each method's edges are its own highest filled and lowest empty levels of the same cell with nothing added. They can be tail states, and they and the film's own traps can lie on the miscoordinated atoms that a fast quench leaves. U is the level at which a charge gains an electron less that at which it loses one. It is given only at sites where every carrier is on or beside the defect, so its mean needn't be the difference of the mean levels. A carrier counts as spread if under about half of it lies in a sphere of 15 atoms' volume. So small a cell can't hold a shallow, hydrogen-like state. A state with no unpaired electron is spin-restricted. Each method has its own state of each charge, which is the lowest that it found, except that one with a spread carrier has to be 0.7 eV lower to count, and one with a carrier trapped elsewhere 0.5 eV. Charges that weren't tried can be lower, as the film itself can trap further carriers. A bond is any contact within 0.45 Å of the covalent radii's sum that no third atom bridges at over 80°. Formation energies have the Fermi level at the method's own valence edge, and exchange atoms with F₂ molecules. They leave out what the glass itself gained, where undoing the defect shows a gain. An atom's spin or share is that in its Voronoi cell.", "charges_tried": ["0", "−1"], "site": "5 of 6", "place_angstrom": [1.31, 2.1, 6.16], "the_host_cells_atoms_by_number_of_bonds_in_r2scan": {"Ga": {"4": 17, "5": 22, "6": 3}, "O": {"2": 1, "3": 54, "4": 8}}, "structure_before_relaxing_made_from_the_r2scan_host": {"lattice_angstrom": [[10.882, 0.037, -0.084], [0.038, 10.499, -0.013], [-0.081, -0.012, 10.532]], "positions_angstrom": {"Ga1": [6.39, 2.27, 8.42], "Ga2": [7.03, 3.82, 4.78], "Ga3": [2.25, 4.35, 4.91], "Ga4": [0.13, 8.71, 8.74], "Ga5": [3.5, 2.39, 10.21], "Ga6": [4.71, 9.32, 2.86], "Ga7": [4.74, 5.57, 3.38], "Ga8": [6.81, 8.85, 5.44], "Ga9": [7.49, 9.39, 2.06], "Ga10": [9.65, 9.71, 4.56], "Ga11": [5.75, 0.45, 0.28], "Ga12": [3.3, 2.16, 6.96], "Ga13": [8.71, 1.4, 6.09], "Ga14": [9.72, 4.22, 1.78], "Ga15": [6.18, 3.78, 1.15], "Ga16": [8.01, 6.52, 3.33], "Ga17": [10.08, 4.19, 5.67], "Ga18": [5.25, 7.58, 8.38], "Ga19": [0.63, 6.13, 3.08], "Ga20": [3.73, 9.44, 6.24], "Ga21": [4.33, 2.37, 3.46], "Ga22": [3.18, 7.29, 1.44], "Ga23": [5.77, 1.2, 5.47], "Ga24": [9.52, 2.74, 8.77], "Ga25": [3.07, 5.84, 9.56], "Ga26": [6.02, 7.25, 0.77], "Ga27": [4.87, 4.76, 6.8], "Ga28": [2.9, 10.19, 8.76], "Ga29": [0.58, 1.2, -0.06], "Ga30": [8.49, 0.08, 9.2], "Ga31": [8.65, 1.69, 1.49], "Ga32": [2.4, 0.4, 1.94], "Ga33": [0.32, 1.85, 3.88], "Ga34": [8.45, 7.88, 9.49], "Ga35": [7.88, 5.08, 9.71], "Ga36": [0.38, 5.89, -0.16], "Ga37": [10.35, 8.97, 1.28], "Ga38": [7.83, 6.4, 6.58], "Ga39": [0.29, 7.05, 6.09], "Ga40": [1.63, 9.01, 3.83], "Ga41": [1.24, 3.59, 8.26], "Ga42": [2.48, 4.13, 1.76], "O43": [3.3, 8.77, 4.62], "O44": [4.2, 0.75, 2.54], "O45": [6.68, 0.57, 9.2], "O46": [1.09, 10.23, 9.18], "O47": [3.31, 4.25, 0.1], "O48": [1.93, 6.86, 0.17], "O49": [5.47, 10.03, 6.07], "O50": [6.59, 7.87, 9.62], "O51": [7.78, 3.4, 8.97], "O52": [6.71, 4.86, 6.34], "O53": [6.95, 1.89, 6.66], "O54": [4.81, 3.92, 2.36], "O55": [4.06, 1.87, 5.28], "O56": [8.02, 7.46, 4.92], "O57": [10.19, 2.4, 2.28], "O58": [9.59, 5.05, 0.06], "O59": [0.23, 2.86, 9.76], "O60": [0.67, 10.34, 1.18], "O61": [6.36, 7.61, 6.83], "O62": [7.96, 3.42, 1.56], "O63": [9.43, 1.32, -0.16], "O64": [10.18, 0.94, 4.99], "O65": [4.86, 3.08, 7.71], "O66": [0.5, 3.53, 4.64], "O67": [2.97, 9.03, 2.12], "O68": [3.84, 8.72, 7.99], "O69": [7.64, 7.46, 1.82], "O70": [0.21, 8.63, 5.06], "O71": [11.5, 7.93, 2.47], "O72": [10.33, 7.66, 10.18], "O73": [4.34, 5.92, 8.11], "O74": [3.88, 0.43, 10.1], "O75": [8.68, 3.15, 5.12], "O76": [9.2, 9.07, 8.25], "O77": [1.01, 7.71, 7.57], "O78": [4.12, 4.98, 5.07], "O79": [0.69, 4.83, 1.65], "O80": [2.37, 3.75, 6.66], "O81": [9.24, 1.18, 7.84], "O82": [6.21, 2.33, 4.04], "O83": [9.22, -0.9, 2.78], "O84": [6.7, 5.23, 3.6], "O85": [2.81, 5.82, 2.65], "O86": [6.5, 5.37, 0.25], "O87": [10.45, 3.56, 7.34], "O88": [1.27, 6.02, 4.84], "O89": [5.7, 9.27, 1.15], "O90": [4.94, 7.18, 2.47], "O91": [2.6, 3.2, 3.38], "O92": [2.5, 2.25, 8.68], "O93": [1.51, 0.41, 3.61], "O94": [8.66, 9.34, 0.27], "O95": [6.35, 9.35, 3.68], "O96": [9.68, 5.94, 6.08], "O97": [2.8, 0.35, 7.02], "O98": [7.14, 0.73, 1.64], "O99": [4.34, 7.11, -0.1], "O100": [8.36, 6.29, 8.43], "O101": [9.62, 5.59, 3.08], "O102": [5.41, 2.44, 10.53], "O103": [2.17, 1.97, 0.94], "O104": [1.34, 5.28, 8.9], "O105": [8.18, 10.11, 5.59], "F106": [1.31, 2.1, 6.16]}}, "gap_in_hse06_ev": 3.75, "gap_in_r2scan_ev": 2.52, "levels": [{"charges": "0/−1", "above_valence_edge_in_hse06_ev": 1.3, "below_conduction_edge_in_hse06_ev": 2.45, "above_valence_edge_in_r2scan_ev": 0.67, "notes_on_hse06": ["Here a carrier lies mainly on the film's atoms beyond the defect's first neighbours at charge 0, in a trap that the film has anyway or that the defect made."]}], "states_in_hse06": [{"charge": "0", "unpaired_electrons": 1, "carriers": "some trapped elsewhere in the film", "lowest_of_the_charges_tried_at_fermi_levels": "below 1.30 eV", "formation_energy_in_hse06_ev": -0.81, "formation_energy_in_r2scan_ev": -1.3, "bonds_of_the_added_F": "Ga at 1.89, Ga at 1.98 Å", "atoms_with_most_spin": [{"atom": "O46", "spin": 0.5, "from_the_added_atom_angstrom": 4.1, "bonds": "Ga at 1.84, Ga at 1.85 Å"}, {"atom": "O60", "spin": 0.46, "from_the_added_atom_angstrom": 5.4, "bonds": "Ga at 1.94, Ga at 1.97, Ga at 2.12 Å"}], "unpaired_electrons_tried_in_either_method": [1], "starts": {"HSE06": 3, "r²SCAN": 21}, "largest_force_ev_per_angstrom": 0.023, "relaxed_positions_of_atoms_that_moved_over_0.15_angstrom": {"Ga10": [9.73, 9.83, 4.4], "Ga12": [3.12, 2.09, 6.91], "Ga27": [4.72, 4.65, 6.83], "Ga28": [3.01, 9.98, 8.92], "Ga29": [0.35, 1.73, 0.54], "Ga32": [2.6, 0.37, 1.69], "Ga33": [0.75, 1.89, 4.18], "O46": [1.2, 9.93, 9.3], "O57": [10.29, 2.42, 2.02], "O59": [0.16, 3.03, 9.81], "O60": [0.78, 10.35, 0.79], "O64": [10.09, 1.1, 4.72], "O66": [0.47, 3.71, 4.57], "O68": [3.9, 8.57, 8.02], "O70": [0.25, 8.73, 4.96], "O74": [3.72, 0.38, 10.36], "O80": [2.52, 3.95, 6.72], "O83": [9.28, -0.86, 2.64], "O93": [1.45, 0.39, 3.28], "O97": [3.1, 0.27, 7.29], "O103": [2.19, 2.13, 1.04], "F106": [1.49, 1.63, 5.9]}}, {"charge": "−1", "unpaired_electrons": 0, "lowest_of_the_charges_tried_at_fermi_levels": "above 1.30 eV", "formation_energy_in_hse06_ev": 0.48, "formation_energy_in_r2scan_ev": -0.63, "correction_included_in_hse06_ev": 0.08, "bonds_of_the_added_F": "Ga at 1.87, Ga at 2.01 Å", "unpaired_electrons_tried_in_either_method": [0], "starts": {"HSE06": 1, "r²SCAN": 12}, "largest_force_ev_per_angstrom": 0.015, "relaxed_positions_of_atoms_that_moved_over_0.15_angstrom": {"Ga6": [4.87, 9.44, 2.71], "Ga9": [7.57, 9.36, 1.9], "Ga20": [3.73, 9.35, 6.37], "Ga23": [5.62, 1.18, 5.56], "Ga28": [3.0, 10.05, 8.93], "Ga29": [0.34, 1.68, 0.58], "Ga31": [8.54, 1.78, 1.45], "Ga33": [0.72, 1.7, 4.52], "Ga39": [0.17, 7.02, 6.0], "O43": [2.99, 8.52, 4.99], "O46": [1.24, 9.99, 9.09], "O49": [5.35, 9.9, 5.69], "O53": [6.89, 1.73, 6.7], "O57": [10.21, 2.45, 1.99], "O59": [0.16, 2.98, 9.84], "O60": [0.75, 10.44, 1.1], "O64": [10.01, 0.96, 4.81], "O67": [3.08, 9.04, 2.26], "O68": [3.86, 8.57, 8.08], "O74": [3.78, 0.43, 10.36], "O77": [0.87, 7.48, 7.53], "O80": [2.48, 3.94, 6.74], "O95": [6.48, 9.27, 3.51], "O97": [3.49, 0.38, 7.38], "O103": [2.19, 2.13, 1.12], "F106": [1.43, 1.47, 6.23]}}]}